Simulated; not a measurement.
{"material": "amorphous W₇₀Ti₃₀", "family": "amorphous metals", "design": {"base": "W", "second": "Ti", "second_percent": 30, "third": null, "third_percent": 0, "fourth": null, "fourth_percent": 0}, "nominal_atomic_percent": {"Ti": 30.0, "W": 70.0}, "method": "One cell of this glass, which learned potentials quenched from the melt and DFT then relaxed. One cell's values scatter about the glass's. So fast a quench leaves more disorder than a real glass has, and the composition may really crystallise or unmix. VASP then calculated the cells in r²SCAN at one k-point, without spin. A cell counts as relaxed if no force is over 0.15 eV/Å. For the moduli, our DFT code relaxed the atoms of this cell further, to a tolerance of 0.01 eV/Å, in r²SCAN at one k-point, at VASP's volume and with spin treated as in VASP. No atom moved by more than 0.04 Å. Our DFT code then relaxed the atoms again under each of six strains, at ±1%. A cell gives no moduli if an atom then moves by over 0.15 Å. One k-point is coarse for a metal, so a finer mesh could move the moduli either way. The moduli are Voigt's averages, an upper bound. Neighbours are counted within the mean of their solid-angle shells, and their means are over the atoms. The mean bond length averages each kind of bond's median. The formation energy is from the elements' crystals and molecules, whose runs had their own cutoff and k-meshes, with no correction.", "check_against_measurements": {"summary": "Against measurements on amorphous metals, this method's mean error, and its root-mean-square error in a change, were: density 3% high and 9% (31 cases); Young's modulus 9% low and 17% (58 cases, and 2 with no value). Over amorphous materials of all sorts, they were 1% high and 2% for 50 bond lengths, and 1% high and 13% for 53 coordination numbers. No formation energy or thermal conductivity was compared. Magnetisations were compared almost only for alloys rich in Fe, Co and Ni. The spins start parallel, so a dilute alloy can keep a moment here and really be no ferromagnet, as Co₄₅Y₅₅ did, with 0.12 T. Moduli for which DFT relaxed the atoms under strain, as here, weren't compared with measurements. In those that were, a learned potential proposed how the atoms shift, which relaxes them less fully, and so gives stiffer values. So this record's method is probably further below measured moduli, on average, than that comparison shows.", "properties": {"density": {"bar": "missed, with an error in a change of 9%, against a bar of 5.5% and 80% for predicting no change", "least_change_taken_as_resolved": "10%"}, "Young's modulus": {"bar": "unchecked", "least_change_taken_as_resolved": "22%"}}}, "atoms_in_the_cell": {"Ti": 30, "W": 70}, "density_g_per_cm3": 14.259, "youngs_modulus_gpa": 136.333, "mean_coordination": 12.8, "mean_bond_length_angstrom": 2.886, "formation_energy_ev_per_atom": 0.307, "bulk_modulus_gpa": 212.287, "shear_modulus_gpa": 48.936, "failures": [], "structure_from_the_learned_potential": {"cubic_cell_side_angstrom": 11.865, "positions_angstrom": {"Ti": [[11.164, 3.933, 8.916], [6.819, 7.534, 7.209], [0.597, 2.543, 11.061], [1.314, 11.246, 10.647], [9.72, 8.345, 8.467], [7.366, 7.082, 9.957], [1.009, 8.857, 6.691], [3.168, 10.637, 5.759], [9.791, 1.958, 2.341], [8.003, 0.387, 7.543], [2.323, 4.404, 9.263], [7.816, 5.345, 0.258], [8.761, 3.109, 7.418], [11.863, 6.359, 7.967], [1.714, 5.135, 3.913], [6.639, 9.747, 11.593], [0.277, 2.462, 4.577], [3.147, 10.461, 8.693], [7.097, 1.515, 2.8], [5.667, 3.703, 3.68], [8.027, 8.024, 1.054], [7.896, 4.986, 5.33], [4.018, 10.86, 0.092], [0.194, 6.754, 5.167], [5.407, 4.286, 10.364], [5.647, 3.701, 1.046], [8.96, 2.172, 4.995], [3.677, 10.448, 2.988], [4.999, 5.757, 5.578], [0.473, 7.93, 11.833]], "W": [[4.059, 5.63, 2.398], [4.58, 1.103, 4.445], [10.555, 11.237, 9.433], [7.724, 9.805, 8.928], [6.314, 2.651, 6.147], [0.479, 2.671, 1.941], [4.487, 1.265, 1.791], [5.7, 11.474, 9.566], [2.517, 5.961, 6.704], [6.679, 2.176, 9.188], [10.377, 3.873, 0.138], [5.568, 8.82, 4.913], [5.333, 8.335, 2.368], [5.11, 8.723, 9.54], [0.154, 11.586, 5.313], [1.677, 1.752, 8.853], [3.938, 8.162, 6.974], [10.898, 4.572, 3.146], [5.604, 10.228, 7.235], [10.577, 4.497, 5.859], [2.094, 0.654, 3.628], [6.754, 6.172, 2.824], [2.914, 3.48, 0.126], [1.18, 5.238, 1.312], [0.309, 7.425, 2.64], [0.54, 5.602, 10.695], [9.633, 7.444, 6.035], [3.03, 7.773, 4.454], [6.63, 4.799, 7.877], [11.442, 11.802, 2.719], [10.4, 9.362, 1.894], [9.976, 6.433, 10.373], [8.605, 11.332, 1.327], [5.513, 6.93, 0.124], [3.419, 3.354, 5.31], [4.627, 6.182, 8.702], [10.356, 10.421, 6.972], [10.647, 9.277, 4.548], [3.961, 1.563, 10.443], [9.6, 9.278, 11.136], [8.079, 9.643, 6.102], [9.033, 11.485, 4.031], [8.409, 4.175, 9.899], [7.95, 8.989, 3.536], [0.294, 8.995, 9.376], [6.56, 11.569, 5.103], [9.09, 5.758, 7.881], [1.266, 9.628, 3.815], [8.315, 4.102, 2.528], [8.263, 0.012, 10.547], [6.241, 10.883, 2.459], [1.252, 10.198, 1.251], [10.232, 6.44, 1.055], [2.308, 7.417, 9.06], [9.483, 6.774, 3.524], [9.839, 1.903, 9.699], [10.813, 0.519, 0.17], [6.249, 0.744, 0.081], [2.788, 7.852, 1.833], [8.217, 2.409, 0.13], [0.891, 11.32, 7.838], [3.171, 6.066, 11.408], [4.73, 0.902, 7.332], [11.072, 1.586, 7.185], [3.0, 3.152, 2.738], [2.228, 1.289, 6.39], [2.915, 8.763, 11.101], [1.117, 3.791, 6.837], [4.197, 3.501, 7.807], [2.037, 0.83, 0.911]]}}, "structure_relaxed_by_dft": {"cubic_cell_side_angstrom": 11.855, "positions_angstrom": {"Ti": [[11.123, 3.928, 8.884], [6.792, 7.529, 7.229], [0.66, 2.55, 11.017], [1.36, 11.226, 10.603], [9.715, 8.341, 8.454], [7.377, 7.031, 9.938], [1.05, 8.807, 6.683], [3.179, 10.607, 5.734], [9.788, 1.973, 2.36], [8.046, 0.362, 7.51], [2.336, 4.387, 9.278], [7.817, 5.353, 0.284], [8.737, 3.069, 7.417], [0.007, 6.372, 7.965], [1.721, 5.157, 3.927], [6.637, 9.744, 11.643], [0.238, 2.454, 4.591], [3.167, 10.409, 8.663], [7.107, 1.551, 2.795], [5.661, 3.708, 3.736], [7.993, 7.959, 0.977], [7.849, 5.007, 5.35], [4.009, 10.871, 0.143], [0.193, 6.676, 5.177], [5.428, 4.269, 10.416], [5.663, 3.751, 1.089], [8.824, 2.229, 4.962], [3.647, 10.478, 2.964], [5.043, 5.729, 5.613], [0.488, 7.931, 11.778]], "W": [[4.067, 5.667, 2.371], [4.575, 1.099, 4.434], [10.609, 11.279, 9.362], [7.7, 9.78, 8.94], [6.28, 2.668, 6.184], [0.483, 2.672, 1.937], [4.479, 1.314, 1.781], [5.673, 11.411, 9.582], [2.528, 5.936, 6.714], [6.677, 2.159, 9.174], [10.391, 3.884, 0.148], [5.626, 8.771, 4.928], [5.316, 8.395, 2.349], [5.123, 8.665, 9.542], [0.156, 11.562, 5.284], [1.652, 1.712, 8.767], [3.936, 8.142, 6.95], [10.892, 4.582, 3.152], [5.604, 10.214, 7.243], [10.546, 4.423, 5.907], [2.085, 0.661, 3.615], [6.65, 6.213, 2.908], [2.965, 3.491, 0.169], [1.194, 5.269, 1.308], [0.289, 7.378, 2.635], [0.537, 5.589, 10.663], [9.656, 7.455, 5.967], [3.033, 7.74, 4.41], [6.631, 4.794, 7.894], [11.392, 11.763, 2.681], [10.36, 9.346, 1.866], [9.972, 6.427, 10.365], [8.594, 11.364, 1.331], [5.512, 6.845, 0.14], [3.454, 3.382, 5.358], [4.612, 6.176, 8.733], [10.357, 10.397, 6.935], [10.634, 9.26, 4.489], [3.872, 1.556, 10.434], [9.636, 9.271, 11.111], [8.077, 9.614, 6.072], [9.039, 11.521, 4.059], [8.397, 4.155, 9.912], [7.952, 8.992, 3.467], [0.344, 9.039, 9.364], [6.533, 11.526, 5.088], [9.083, 5.757, 7.867], [1.308, 9.637, 3.83], [8.289, 4.145, 2.531], [8.265, 11.844, 10.537], [6.217, 10.923, 2.453], [1.201, 10.148, 1.25], [10.244, 6.448, 1.051], [2.304, 7.379, 9.06], [9.418, 6.753, 3.457], [9.813, 1.896, 9.706], [10.792, 0.603, 0.158], [6.199, 0.779, 0.05], [2.769, 7.906, 1.807], [8.202, 2.401, 0.157], [0.909, 11.286, 7.757], [3.176, 6.06, 11.417], [4.707, 0.877, 7.38], [11.03, 1.564, 7.168], [3.023, 3.183, 2.775], [2.234, 1.313, 6.327], [2.957, 8.738, 11.08], [1.092, 3.781, 6.847], [4.222, 3.477, 7.849], [2.001, 0.804, 0.935]]}}, "run_times": ["tight r²SCAN relaxation in our DFT code, 4 runs (100 atoms): 28 to 48 s each on 16 vCPUs (AMD EPYC, Intel Xeon).", "r²SCAN relaxations in our DFT code at a strain of each sign, 20 runs (100 atoms): 53 to 136 s each on 16 vCPUs (AMD EPYC, Intel Xeon)."]}